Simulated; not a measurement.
{"formula": "CoNiRhPt", "space_group": "I-4m2", "property": "electric field gradients and quadrupole couplings", "method": {"name": "r²SCAN", "program": "our DFT code", "known_error": "These runs use our DFT code's usual PAW data, as the ground state did."}, "notes": ["The gradients are for atoms at rest. Vzz is the tensor's principal value of largest size. A coupling is the size of eQVzz/h, for the isotope's tabulated quadrupole moment Q (Stone, IAEA, INDC(NDS)-0833, 2021).", "Spin–orbit coupling is left out, which can move the gradients at and beside Pt. In our tests it moved some heavy elements' by next to nothing, and Bi's in Bi₂Se₃ by over half.", "We haven't compared a gradient at Pt with measurement, so the known error doesn't cover it.", "The gradients are those of the magnetic state, whose order, uneven filling of the orbitals or slight distortion can give a site a gradient or an asymmetry that the structure's symmetry forbids. Where it makes a site's atoms differ, the largest is given. An NQR line leaves out the hyperfine field of that order, which would split it.", "The remaining notes are on the crystal's structure and ground state.", "The magnetic orders were compared without spin–orbit coupling, which is strong on Rh, and can change which is lowest.", "r²SCAN can give a metal moments that are too large, or that the real one lacks, and can choose the wrong order."], "caution": "Some of these results are doubtful; see the notes after them.", "structure": {"cell": {"a": 3.839, "c": 7.022}, "sites": [["Co", "2a", 0, 0, 0], ["Ni", "2b", 0, 0, 0.5], ["Rh", "2c", 0, 0.5, 0.25], ["Pt", "2d", 0, 0.5, 0.75]], "relaxed_in": "r²SCAN", "starting_structure": "a calculated one from the Alexandria database"}, "values": {"sites": {"Co": {"Vzz_1e21_V_per_m2": 2.51, "asymmetry": 0.0, "isotope": "59Co", "quadrupole_coupling_size_MHz": 25.5, "highest_NQR_line_MHz": 5.47}, "Ni": {"Vzz_1e21_V_per_m2": 0.93, "asymmetry": 0.0, "isotope": "61Ni", "quadrupole_coupling_size_MHz": 3.63, "highest_NQR_line_MHz": 1.82}, "Rh": {"Vzz_1e21_V_per_m2": 2.5, "asymmetry": 0.0}, "Pt": {"Vzz_1e21_V_per_m2": 6.93, "asymmetry": 0.0, "Vzz_axis": "along c"}}}, "ground_state": {"method": "r²SCAN", "program": "our DFT code", "energy_above_hull_meV_per_atom": 0, "magnetic_order": "ferromagnetic"}, "notes_on_the_results": {"notes": ["By Löwdin's projections in our DFT code, Pt's d orbitals hold 9.01 electrons, and dxy + dx²−y² − (dxz + dyz)/2 − dz² is −0.06, with z along the axis of Vzz. These counts move charge from anions to cations, so they compare only between sites with like neighbours, and to about 0.03 electron. A positive imbalance makes Vzz more positive, but uneven p orbitals, which aren't counted, often outweigh it.", "The gradient at Pt is what is left of large parts that cancel.", "The gradient at Ni is less sure than the known error says. In our repeats of gradients over 0.3 × 10²¹ V/m² that passed our other checks, our DFT code's and VASP's sizes differed by over a quarter at 17 of 48 sites of Ni, against 4% of the sites of most other elements.", "At Co, Ni and Rh, a coarser mesh of k-points may change the gradient by up to a quarter, or by 0.04 × 10²¹ V/m² where it is small."]}, "run_times": {"this_property": ["Our DFT code, r²SCAN single point with electric field gradients (4 atoms, 21,296 k-points, spin-polarised): 2.6 min on 16 vCPUs (Intel Xeon).", "Our DFT code, r²SCAN single point with electric field gradients on a coarser k-mesh as a check (4 atoms, 7,776 k-points, spin-polarised): 4.8 min on 4 vCPUs (Intel Xeon).", "Our DFT code, r²SCAN single point (4 atoms, 4,500 k-points, spin-polarised): 2.8 min on 4 vCPUs (AMD EPYC).", "Together these used 73 vCPU-minutes."]}}